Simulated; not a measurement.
{"subject": "Segregation of P in place of Co to the coincidence interface of Si-terminated CoSi2(111) with N-terminated WC-type TaN(0001)", "series": ["Guests in place of Co at the coincidence interface of Si-terminated CoSi2(111) with N-terminated WC-type TaN(0001), in which the guest changes", "P in place of Co at the interfaces of CoSi2 (fluorite), in which the other material or the faces that meet changes"], "method": "Plane-wave PAW r²SCAN, at a cutoff of 510 eV, with no spin–orbit coupling, zero-point energy or entropy. The periodic cell has 189 sites and one guest for every 0.86 nm² of the interface, 9.9 Å from its images. Its size is fixed, and its second interface, whose atoms are held, is 15.2 Å away across the CoSi2. The learned potential PET-MAD proposed forms at the interface from 63 starts. r²SCAN relaxed 8 of those forms, mostly the likeliest to be lowest. The perfect crystal, in a cell of 96 sites, was searched likewise. Throughout, the perfect crystal included, the guest replaces one Co atom. It may prefer another sort of site, which isn't compared here. A guest beside a vacancy wasn't tried, and a large one may lie lower there. Nor was it tried on the sites of the TaN or inside that, where it may lie lower. Relaxations ran to 0.015 eV/Å, looser than the program's default, on 4 k-points with a Gaussian smearing of 0.25 eV. Each energy is a single point on 28 k-points, at a smearing of 0.15 eV, with a search for lower electronic states, extrapolated to no smearing. In those the program solves a few k-points and interpolates to the rest, which isn't its default, and the search's trials take a coarser mesh. The other cells' meshes are about as dense. The other methods are such single points on r²SCAN's lowest structures, scaled to their own volume of CoSi2: PBEsol (480 eV, lengths × 0.9993) and RPBE (480 eV, lengths × 1.0144). Neighbours are an element's atoms up to 1.25 times as far as its nearest. A segregation energy is a form's energy less that of the guest's lowest form in the perfect crystal, so a negative one means that the interface binds it. Whether the guest would dissolve or precipitate isn't tested.", "known_errors": "In our tests on 6 cases at interfaces, twice the area moved the lowest segregation energy by 0.04 eV on average (8% of the mean size, and at most 0.11 eV), and the change in the work of separation by 0.07 eV on average (8% of the mean size, and at most 0.18 eV). Harder searches on other potentials found a form over 0.05 eV lower, in the bulk or at the interface, in none of 20 random cases, and on the faces in 4 of 20. None of those tests had a compound wire or SiO2. ", "lab_check": "Too few measurements could be compared to pass or fail our segregation energies at interfaces. Against the only one, a loosely measured enthalpy at Al's interface with Al₂O₃, r²SCAN bound the guest too weakly, by 57% of the measured size.", "clean_interface": {"method": "r²SCAN", "surface_cells_of_wire_and_partner": [7, 12], "angle_between_their_shortest_lattice_vectors_deg": 10.9, "wire_strain_percent": 0, "partner_principal_strains_percent": [-2.2, -2.2], "wire_thickness_A": 15.2, "partner_thickness_A": 9.9, "wire_atoms_in_a_full_layer": 21, "wire_atoms_added_at_the_interface": 0, "wires_outer_layers": [{"atoms": 21, "spacing_from_the_partners_first_layer_A": 2.14}], "pairs_across_the_interface": {"Co-N": {"shortest_A": 2.03, "within_2.36_A": {"pairs_per_nm2": 7.0, "mean_A": 2.12}}, "Co-Ta": {"shortest_A": 3.08, "within_3.55_A": {"pairs_per_nm2": 3.5, "mean_A": 3.29}}, "Si-N": {"shortest_A": 1.7, "within_2.18_A": {"pairs_per_nm2": 14.0, "mean_A": 1.8}}, "Si-Ta": {"shortest_A": 2.53, "within_3.37_A": {"pairs_per_nm2": 12.8, "mean_A": 3.0}}}, "a_layer_of_the_wire": "It has 3 planes, over which its values are means. The outermost plane is 1.38 Å from the partner's first layer.", "work_of_parting_one_layer_within_the_wire_J_m2": 3.07, "found_by": "learned potentials' searches over translations and the number of the wire's formula units, with the lowest forms relaxed in r²SCAN. The orientation and termination were chosen, and the interface was kept sharp."}, "in_the_perfect_crystal": [{"form": "in place of Co", "r²SCAN": {"site_without_the_guest": {"neighbours": "8 Si at a mean 2.30 Å", "Voronoi_volume_A3": 10.6}, "guest_to_neighbours_A": {"Si": [2.45, 2.45, 2.46, 2.46, 2.46, 2.46, 2.46, 2.46]}, "guest_Voronoi_volume_A3": 12.8, "largest_move_of_the_host_A": 0.15, "guest_Bader_charge_e": -1.69}}], "at_the_interface": [{"form": "in place of Co, 1.6 Å from the plane", "such_places_per_nm2": 1.17, "r²SCAN": {"site_without_the_guest": {"neighbours": "2 N at a mean 2.17 Å and 6 Si at a mean 2.40 Å", "Voronoi_volume_A3": 10.7}, "guest_off_that_site_A": 0.66, "guest_to_neighbours_A": {"Si": [2.32, 2.35, 2.36, 2.37, 2.44, 2.71], "N": [2.71, 2.91, 3.33]}, "guest_Voronoi_volume_A3": 13.3, "largest_move_of_the_host_A": 0.83, "guest_Bader_charge_e": -1.63, "segregation_energy_eV": -0.51}}, {"form": "in place of Co, 1.1 Å from the plane", "such_places_per_nm2": 1.17, "r²SCAN": {"site_without_the_guest": {"neighbours": "2 N at a mean 2.29 Å and 7 Si at a mean 2.40 Å", "Voronoi_volume_A3": 10.8}, "guest_off_that_site_A": 0.54, "guest_to_neighbours_A": {"Si": [2.33, 2.34, 2.37, 2.37, 2.49, 2.61, 2.66], "N": [2.71, 2.93, 3.17]}, "guest_Voronoi_volume_A3": 13.0, "largest_move_of_the_host_A": 0.35, "guest_Bader_charge_e": -1.62, "segregation_energy_eV": -0.42}}, {"form": "in place of Co, 1.9 Å from the plane", "such_places_per_nm2": 1.17, "r²SCAN": {"site_without_the_guest": {"neighbours": "7 Si at a mean 2.28 Å and 4 Co at a mean 3.48 Å", "Voronoi_volume_A3": 11.5}, "guest_to_neighbours_A": {"Si": [2.29, 2.37, 2.39, 2.43, 2.45, 2.45, 2.55], "N": [2.84, 2.88, 3.32, 3.55]}, "guest_Voronoi_volume_A3": 12.9, "largest_move_of_the_host_A": 0.38, "guest_Bader_charge_e": -1.7, "segregation_energy_eV": -0.32}}, {"form": "in place of Co, 1.5 Å from the plane", "such_places_per_nm2": 1.17, "r²SCAN": {"site_without_the_guest": {"neighbours": "1 N at a mean 2.19 Å and 7 Si at a mean 2.32 Å", "Voronoi_volume_A3": 10.8}, "guest_off_that_site_A": 0.33, "guest_to_neighbours_A": {"Si": [2.31, 2.37, 2.37, 2.41, 2.42, 2.48, 2.66], "N": [2.65, 3.2, 3.2]}, "guest_Voronoi_volume_A3": 12.8, "largest_move_of_the_host_A": 0.31, "guest_Bader_charge_e": -1.71, "segregation_energy_eV": 0.06}}, {"form": "in place of Co, 2.1 Å from the plane (the roomiest site)", "such_places_per_nm2": 1.17, "r²SCAN": {"site_without_the_guest": {"neighbours": "7 Si at a mean 2.28 Å", "Voronoi_volume_A3": 11.6}, "guest_off_that_site_A": 0.36, "guest_to_neighbours_A": {"Si": [2.25, 2.3, 2.35, 2.4, 2.43, 2.48, 2.54], "N": [2.95, 3.02, 3.1]}, "guest_Voronoi_volume_A3": 12.7, "largest_move_of_the_host_A": 0.28, "guest_Bader_charge_e": -1.86, "segregation_energy_eV": 0.14}}, {"form": "in place of Co, 1.8 Å from the plane", "such_places_per_nm2": 1.17, "r²SCAN": {"site_without_the_guest": {"neighbours": "1 N at a mean 2.04 Å and 7 Si at a mean 2.34 Å", "Voronoi_volume_A3": 10.6}, "guest_off_that_site_A": 0.66, "guest_to_neighbours_A": {"Si": [2.28, 2.36, 2.37, 2.39, 2.39, 2.42], "N": [2.68, 3.19]}, "guest_Voronoi_volume_A3": 13.2, "largest_move_of_the_host_A": 0.55, "guest_Bader_charge_e": -1.8, "segregation_energy_eV": 0.15}}, {"form": "in place of Co, 1.3 Å from the plane (the tightest site)", "such_places_per_nm2": 1.17, "r²SCAN": {"site_without_the_guest": {"neighbours": "1 N at a mean 2.03 Å and 7 Si at a mean 2.30 Å", "Voronoi_volume_A3": 10.2}, "guest_off_that_site_A": 0.41, "guest_to_neighbours_A": {"Si": [2.34, 2.35, 2.38, 2.38, 2.38, 2.42, 2.72], "N": [2.47]}, "guest_Voronoi_volume_A3": 12.4, "largest_move_of_the_host_A": 0.53, "guest_Bader_charge_e": -1.73, "segregation_energy_eV": 0.56}}], "lowest_form": {"segregation_energy_eV": {"r²SCAN": -0.51, "PBEsol": -0.5, "RPBE": -0.42}, "agreement": "The methods agree on the sign. In r²SCAN, PBEsol and RPBE the interface binds the guest. They span 0.09 eV, or 18% of the largest."}, "cohesion": {"method": "The cell is parted between its two materials by 13 Å of vacuum, with a dipole correction, and relaxed. The change in the work of separation is the guest's energy on the faces less that in its lowest form at the interface (Rice and Wang's measure), so a positive one strengthens it and a negative one embrittles it. This is ideal brittle parting, with no plasticity, and it matters only as far as the guest gathers there. r²SCAN relaxed 3 of the potential's forms on the faces. The two materials stay joined at the cell's second interface.", "lab_check": "This sort missed its lab check, of the sign of a guest's effect on adhesion. With the guest in the lowest form that counted on either face, r²SCAN (in some cases r²SCAN+rVV10) had the right sign in 12 of 13 cases where it lowers a measured adhesion, and in 6 of 11 where it raises one (3 of 11 before we found values on oxides' faces unsound, and stopped counting them). With the guest kept on the wire's face those were 9 of 13 and 9 of 11. Most of the measurements are loose, and a bare face can be far more reactive than a real one.", "doubts": ["Some of these results are doubtful; see the notes after them."], "with_the_guest_on_the_face_of_the_wire": {"form": "in place of Co, 0.2 Å beneath the outermost plane of the face of CoSi2", "r²SCAN": {"site_without_the_guest": {"neighbours": "7 Si at a mean 2.28 Å"}, "guest_off_that_site_A": 0.43, "guest_to_neighbours_A": {"Si": [2.38, 2.38, 2.38, 2.54, 2.54, 2.54, 2.8]}, "largest_move_of_the_host_A": 0.25, "guest_Bader_charge_e": -1.35, "change_in_work_function_eV": -0.29, "segregation_energy_eV": -1.52}, "change_in_work_of_separation_eV_per_guest": {"r²SCAN": -1.01, "PBEsol": -0.95, "RPBE": -0.94}, "at_this_coverage": {"r²SCAN": {"J_m2": -0.19, "percent_of_the_clean_work": -6.0}}, "agreement": "The methods agree on the sign. In r²SCAN, PBEsol and RPBE it lowers the work of this parting, which may not be the easiest. They span 0.07 eV, or 7% of the largest."}, "with_the_guest_on_the_face_of_the_other_material": "No form there counted, so there's no value, though that parting may be the easier one.", "notes_on_the_results": {"doubts": ["The clean CoSi2 parts more easily within itself, so this isn't where the joint would break, and its own atoms may also gain by staying on the other face.", "So its faces are metastable, and the value of a guest that disturbs them is unsure by up to about 1.6 eV."]}}, "structure": {"about": "The lowest form at the interface, relaxed in r²SCAN, in Å, from the guest outwards. The interface is normal to z.", "cell": [[9.396, 3.255, 0.0], [-7.517, 6.51, 0.0], [-0.775, 0.227, 25.058]], "atoms": "P 0.00 0.00 0.00; Si 0.02 -0.01 -2.32; Si -0.13 -2.23 -0.71; Si -2.02 1.06 -0.59; Si 1.97 1.16 -0.63; Si 1.96 -1.27 0.70; Si 0.07 2.33 1.37; N -0.85 -1.05 2.35; N 1.03 1.22 2.43; Si -2.21 -1.47 1.36; N -1.56 1.81 2.32; N 2.01 -1.54 2.37; Co -1.90 1.07 -2.84; Co 1.90 1.10 -2.90; Co -1.99 3.03 0.52; Co -0.02 -2.18 -2.97; Co 1.84 -3.24 -0.31; Ta 0.77 -0.48 3.63; Co 3.76 -0.01 0.20; Co -3.76 -0.13 0.25; Co 1.90 3.27 0.23; Co -1.96 -3.31 0.10; Ta -2.00 0.11 3.66; N -3.50 -0.51 2.24; Si -1.88 3.21 -2.02; Si -0.01 2.17 -3.67; Si -0.07 4.23 -0.50; Si 0.06 -4.22 0.72; Si 1.86 3.26 -2.09; Si -1.92 -1.08 -3.70; Si 1.91 -1.07 -3.72; Si 3.76 -0.01 -2.13; Si -3.78 -0.04 -2.11; Si -1.91 -3.28 -2.18; Ta -0.12 2.24 3.84; Si -3.81 -2.19 -0.71; Si 3.77 2.14 1.11; Si 3.86 -2.19 -0.60; N 0.19 -3.79 2.38; Si 1.86 -3.27 -2.45; N 0.22 3.76 2.48; N 3.93 0.69 2.22; Si -4.04 2.14 0.74; N -2.64 -3.16 2.14; Ta -1.05 -2.68 3.66; Ta 2.66 1.66 3.68; Co -0.04 4.29 -2.82; Ta 1.77 -3.20 3.64; Ta 3.63 -1.01 3.58; Co 3.79 -2.19 -2.87; Co -3.77 -2.19 -2.94; N -0.76 -1.03 5.13; Ta -2.90 2.81 3.62; N 1.14 1.12 5.19; N -4.48 2.23 2.38; Si -1.89 1.10 -5.19; Si 1.88 1.09 -5.22; Si 0.00 -2.15 -5.26; Si -3.74 2.14 -3.71; Si 3.76 2.15 -3.69; N -1.71 1.70 5.18; Ta -3.89 -2.11 3.62; N 2.07 -1.57 5.10; Si -0.05 -4.38 -3.70; Si -5.64 0.98 -0.64; Si 5.60 -1.06 0.96; N 5.02 -2.05 2.28; Ta -4.80 0.59 3.63; N -3.57 -0.48 5.12; Co -0.02 2.19 -5.94; N 0.20 -3.75 5.13; Co -1.87 -1.06 -5.98; Co 1.90 -1.09 -5.99; Co -5.65 1.05 -2.92; N 0.21 3.86 5.19; N 3.95 0.59 5.10; N -2.62 -3.19 5.12; Ta 0.82 -0.50 6.56; Si 0.02 0.02 -6.73; Si 0.00 4.35 -5.17; N -6.39 -0.04 2.29; Si 3.78 -2.16 -5.21; Si -3.75 -2.16 -5.23; Si 5.64 -1.10 -3.70; Ta -2.01 0.06 6.58; Ta -0.12 2.22 6.63; Ta -1.06 -2.66 6.56; N -4.50 2.23 5.11; Ta 2.71 1.67 6.58; Co 3.76 2.19 -5.96; N 4.90 -2.10 5.11; Co -0.01 -4.31 -6.00; Co -3.76 2.20 -6.00; Ta 1.76 -3.21 6.56; Ta 3.63 -1.04 6.53; Ta 6.51 -1.56 3.67; Si 1.86 3.26 -6.69; Si -3.75 0.02 -6.71; Si 3.77 0.01 -6.73; Ta -2.95 2.77 6.57; Si -1.88 -3.22 -6.79; Si -1.87 3.29 -6.77; Si -5.64 1.11 -5.22; Si 1.88 -3.24 -6.82; Ta -3.88 -2.11 6.53; N -0.76 -1.04 8.00; Ta -4.82 0.60 6.57; N 1.15 1.13 8.02; N -6.37 0.04 5.14; Co 5.66 -1.07 -5.99; N -1.69 1.69 8.03; N 2.06 -1.59 7.99; Ta -7.61 1.11 3.67; Si -0.02 2.22 -8.24; Si -1.83 -1.03 -8.27; Si 1.89 -1.07 -8.28; N -3.55 -0.47 7.99; N 0.18 -3.76 8.02; N 0.20 3.83 8.01; N 3.96 0.58 7.97; N -2.62 -3.20 7.95; Co 0.05 0.06 -9.03; Si 3.77 2.16 -8.22; Si -0.03 -4.25 -8.28; Ta 6.46 -1.57 6.56; Si -3.71 2.25 -8.28; N -4.51 2.23 8.02; Ta 0.82 -0.51 9.43; N 4.88 -2.11 7.98; Ta -1.96 0.07 9.51; Co 1.84 3.30 -8.97; Co -3.71 0.03 -9.01; Ta -0.11 2.19 9.51; Co 3.75 0.03 -9.03; Co -1.87 -3.16 -9.13; Co -1.85 3.35 -9.11; Ta -1.09 -2.67 9.49; Co 1.90 -3.22 -9.21; Si -1.83 1.17 -9.79; Ta 2.72 1.63 9.51; Si 1.90 1.18 -9.80; Si 5.66 -1.02 -8.28; Si -0.01 -2.05 -9.91; Ta -7.63 1.13 6.59; Ta 3.60 -1.03 9.45; Ta 1.72 -3.21 9.51; N -6.38 0.03 8.02; Ta -2.94 2.81 9.52; Ta -3.86 -2.09 9.39; Ta -4.81 0.60 9.50; Si -3.78 -2.12 -9.85; Si 3.82 -2.09 -9.91; N -0.68 -1.05 10.83; N 1.16 1.05 10.88; Si -5.65 1.05 -9.45; N 2.06 -1.55 10.86; N -1.69 1.73 10.91; Si 0.10 0.22 -11.27; N -3.52 -0.51 10.72; N 0.12 -3.82 10.76; N -2.71 -3.25 10.67; N 0.08 3.82 10.86; Ta 6.46 -1.61 9.40; N 4.10 0.59 10.82; Si 3.68 0.07 -11.23; Si -3.68 0.12 -11.25; N -4.52 2.23 10.76; Si 1.96 3.38 -11.23; Si 1.91 -2.83 -11.43; Si -1.88 -3.09 -11.42; Si 0.98 -0.58 11.94; N 4.87 -2.00 10.77; Si -1.80 3.46 -11.41; Co -1.74 1.21 -12.05; Ta -7.66 1.08 9.51; Si -0.65 2.61 12.09; Co 1.97 1.24 -12.20; Co -0.07 -1.82 -12.29; N -6.37 0.01 10.76; Si 7.55 -2.08 -9.86; Si -2.88 -0.69 12.30; Si 5.31 -0.52 11.65; Co -5.53 1.43 -11.54; Si -0.50 -3.91 12.37; Co 3.78 -1.94 -12.34; Co 5.40 1.09 -12.16; Si -4.50 2.49 12.45; Si -6.38 -0.36 12.42; Co 7.75 -2.01 -12.15"}, "run_times": ["relaxations with the learned potential PET-MAD, which propose the guest's sites, 3 runs (96 to 189 atoms): 59 to 803 s each on 16 vCPUs (AMD EPYC, Intel Xeon).", "r²SCAN relaxation, 14 runs (96 to 189 atoms): 70 to 1,754 s each on 8 vCPUs (AMD EPYC, Intel Xeon).", "r²SCAN single point, with a search for lower electronic states, in the DFT code, 2 runs (96 atoms): 358 to 477 s each on 8 vCPUs (AMD EPYC).", "PBEsol stresses of the perfect crystal, for its lattice, in the DFT code (3 atoms): 6 s on 16 vCPUs (AMD EPYC).", "PBEsol single point, with a search for lower electronic states, in the DFT code, 2 runs (96 atoms): 203 to 275 s each on 8 vCPUs (AMD EPYC).", "RPBE stresses of the perfect crystal, for its lattice, in the DFT code (3 atoms): 6 s on 16 vCPUs (AMD EPYC).", "RPBE single point, with a search for lower electronic states, in the DFT code, 2 runs (96 atoms): 225 to 438 s each on 8 vCPUs (AMD EPYC, Intel Xeon).", "r²SCAN single point, with a search for lower electronic states, in the DFT code (189 atoms): 3,521 s on 16 vCPUs (Intel Xeon).", "r²SCAN single point, with a search for lower electronic states, in the DFT code, 9 runs (189 atoms): 68 to 266 s each on one H100.", "PBEsol single point, with a search for lower electronic states, in the DFT code, 3 runs (189 atoms): 28 to 63 s each on one H100.", "PBEsol single point, with a search for lower electronic states, in the DFT code, 2 runs (189 atoms): 30 to 63 s each on one H200.", "RPBE single point, with a search for lower electronic states, in the DFT code, 3 runs (189 atoms): 31 to 93 s each on one H100.", "RPBE single point, with a search for lower electronic states, in the DFT code, 2 runs (189 atoms): 41 to 115 s each on one H200.", "r²SCAN relaxation (189 atoms): 17 s on one H200.", "r²SCAN relaxation, 4 runs (189 atoms): 18 to 21 s each on one H100.", "r²SCAN single point, with a search for lower electronic states, in the DFT code (189 atoms): 285 s on one H200."]}